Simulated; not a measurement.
{"formula": "MoP4", "space_group": "C2/c", "property": "Seebeck coefficient against doping and temperature", "of": {"carriers": "holes"}, "method": {"name": "Boltzmann equation at a constant relaxation time, on r²SCAN's bands with spin–orbit coupling", "program": "The DFT code and BoltzTraP2 26.3.1", "known_error": "In our tests on six undoped semimetals at 300 K, it had the wrong sign in four, and missed the measured coefficients by 9 to 177 μV/K. In later tests with the DFT code on ScAs and WSi₂, whose bands overlap by over 1 eV, it had the right signs, and missed their small coefficients by up to 7 μV/K. Our only test on a doped crystal whose bands overlap by over 0.1 eV in r²SCAN was Cu₃SbSe₄, which is really a semiconductor, and there it missed measured coefficients by up to 340 μV/K."}, "notes": ["BoltzTraP2 interpolated the bands from 597 k-points that symmetry leaves distinct, and misses further points near the edges by about 2 meV.", "Each mass is that of one parabolic band with as many holes and the same conductivity or Seebeck coefficient. Those are of the holes alone, and count the undoped crystal's own among them.", "The values without an axis are for grains of all orientations side by side. In so low a symmetry the axes are the conductivity's principal ones, which are found anew at each doping and temperature.", "While one sign of carrier conducts, the coefficient depends on how the relaxation time changes with energy, and not on its length. The second set of values has scattering in proportion to the density of states, which in doped crystals missed measurements by more, nearly always falling short, and sometimes had the wrong sign. Among undoped semimetals it had the measured sign in CoSi, NbP, NbAs, TaAs and ScAs, but on r²SCAN's bands not in Fe₂VAl.", "Doping only moves the Fermi level in the static crystal's bands, which is crude at 10²¹ per cm³. Phonon drag and polarons are left out, and whether the crystal can be so doped or so heated isn't calculated.", "The remaining notes are on the crystal's structure and ground state.", "The measured crystal that matches it was made under high pressure, and may be only metastable at normal pressure."], "caution": "Some of these results are doubtful; see the notes after them.", "structure": {"cell": {"a": 5.324, "b": 11.167, "c": 5.861, "beta": 110.8}, "sites": [["Mo", "4e", 0, 0.0595, 0.25], ["P", "8f", 0.222, 0.2769, 0.811], ["P", "8f", 0.2207, 0.4064, 0.3164]], "relaxed_in": "r²SCAN", "starting_structure": "a measured one from the Crystallography Open Database"}, "values": {"net_doping_per_cm3": [1e+18, 1e+19, 1e+20, 1e+21], "seebeck_coefficient_microvolt_per_K": {"300 K": [-14, -13, 0, 22], "600 K": [-18, -17, 0, 45], "900 K": [-16, -15, 0, 63]}, "seebeck_coefficient_with_scattering_by_density_of_states_microvolt_per_K": {"300 K": [12, 13, 19, 0], "600 K": [25, 25, 31, 8], "900 K": [32, 32, 36, 16]}, "seebeck_coefficient_by_axis_microvolt_per_K": {"best conducting": {"300 K": [18, 19, 30, 22], "600 K": [52, 53, 62, 45], "900 K": [76, 76, 82, 66]}, "second": {"300 K": [-24, -23, -12, 16], "600 K": [-51, -49, -29, 37], "900 K": [-62, -60, -39, 55]}, "third": {"300 K": [-47, -46, -36, 31], "600 K": [-75, -74, -69, 59], "900 K": [-90, -90, -89, 67]}}, "conductivity_over_relaxation_time_1e18_per_ohm_m_s": {"300 K": [18, 18, 18, 46], "600 K": [22, 22, 21, 46], "900 K": [26, 26, 26, 45]}, "conductivity_over_relaxation_time_by_axis_1e18_per_ohm_m_s": {"best conducting": {"300 K": [21, 21, 23, 87], "600 K": [25, 25, 27, 85], "900 K": [31, 31, 34, 83]}, "second": {"300 K": [20, 20, 19, 37], "600 K": [23, 23, 22, 37], "900 K": [27, 27, 26, 37]}, "third": {"300 K": [14, 14, 12, 14], "600 K": [18, 17, 15, 15], "900 K": [22, 21, 20, 17]}}, "undoped_seebeck_coefficient_microvolt_per_K": {"300 K": -14, "600 K": -19, "900 K": -16}, "undoped_seebeck_coefficient_with_scattering_by_density_of_states_microvolt_per_K": {"300 K": 12, "600 K": 24, "900 K": 32}, "undoped_seebeck_coefficient_by_axis_microvolt_per_K": {"best conducting": {"300 K": 18, "600 K": 52, "900 K": 76}, "second": {"300 K": -24, "600 K": -51, "900 K": -62}, "third": {"300 K": -47, "600 K": -75, "900 K": -90}}, "undoped_conductivity_over_relaxation_time_1e18_per_ohm_m_s": {"300 K": 18, "600 K": 22, "900 K": 26}, "undoped_conductivity_over_relaxation_time_by_axis_1e18_per_ohm_m_s": {"best conducting": {"300 K": 21, "600 K": 25, "900 K": 31}, "second": {"300 K": 20, "600 K": 23, "900 K": 27}, "third": {"300 K": 14, "600 K": 18, "900 K": 22}}, "undoped_carriers_of_each_sign_per_cm3": {"300 K": 1.2e+20, "600 K": 1.7e+20, "900 K": 2.4e+20}, "fermi_level_below_the_valence_band_top_eV": {"300 K": [0.13, 0.14, 0.16, 0.45], "600 K": [0.14, 0.15, 0.17, 0.44], "900 K": [0.16, 0.16, 0.18, 0.42]}, "conductivity_mass_in_electron_masses": {"300 K": [0.36, 0.36, 0.38, 0.61], "600 K": [0.41, 0.41, 0.43, 0.62], "900 K": [0.47, 0.47, 0.49, 0.64]}, "seebeck_mass_in_electron_masses": {"300 K": [0.61, 0.61, 0.62, 0.72], "600 K": [0.63, 0.64, 0.64, 0.77], "900 K": [0.67, 0.67, 0.68, 0.81]}, "highest_power_factor_over_relaxation_time_1e10_W_per_m_K2_s": {"300 K": 2.4, "600 K": 9.1, "900 K": 18}, "doping_at_that_power_factor_per_cm3": {"300 K": 6e+20, "600 K": 1e+21, "900 K": 1e+21}, "seebeck_coefficient_at_that_power_factor_microvolt_per_K": {"300 K": 28, "600 K": 45, "900 K": 63}, "overlap_of_these_bands_eV": 0.23}, "ground_state": {"method": "r²SCAN", "program": "dft", "energy_above_hull_meV_per_atom": 0, "magnetic_order": "none"}, "notes_on_the_results": {"notes": ["The undoped crystal's own electrons and holes change the coefficient by 10 μV/K or more up to 10²⁰ per cm³ at 300 K, up to 10²⁰ at 600 K and up to 10²⁰ at 900 K, and the second set's often at heavier doping and lower temperature too. Those values, of which some even have their sign reversed, hang on the overlap, and on giving electrons and holes the same relaxation time. r²SCAN can close a real gap. HSE06 gives these bands a gap of 0.03 eV.", "The bands have an overlap of 0.23 eV, against an overlap of 0.23 eV without spin–orbit coupling. A narrow gap or an overlap can change much with the method, and these results with it.", "Within 0.3 eV of their top, the valence bands have maxima at a point near k = (0.01, 0.01, −0.15) (2 valleys). Here k is in the reciprocal axes of the conventional cell. Valleys with a barrier of under 15 meV between them count as one.", "If the real crystal has a gap, even HSE06 may leave it too narrow or closed, since the structure was relaxed without one, which can move the bonds that set it.", "The undoped values hang on the overlap, and the coefficient above all on the assumption that electrons and holes have the same relaxation time. At 300, 600 and 900 K the two sets disagree even in its sign, so the bands alone don't settle it.", "The highest power factor is sought among the dopings of 10¹⁷ to 10²¹ per cm³ that give the coefficient the carriers' own sign, and leave the Fermi level within 0.5 eV of the overlap. At 600 and 900 K it is still rising at one of those limits. At 300, 600 and 900 K its coefficient is under 100 μV/K in size, so the carriers' own conduction of heat would leave a poor thermoelectric."]}, "run_times": {"this_property": ["r²SCAN+SOC single point with band energies, 3 runs (10 atoms, 420 k-points): from 21 s (bands at 78 k-points) to 40 s (bands at 295 k-points) on 16 vCPUs (AMD EPYC), summing to 99 s.", "BoltzTraP2, band interpolation and Boltzmann transport (10 atoms, 8 bands, 597 irreducible k-points): 6 s on 4 vCPUs (AMD EPYC).", "BoltzTraP2, band interpolation and search for valleys (10 atoms, 8 bands, 597 irreducible k-points): 4 s on 4 vCPUs (AMD EPYC).", "Together these used 27 vCPU-minutes."]}}